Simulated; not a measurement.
{"formula": "ScNi9Zn2", "space_group": "P4/mmm", "property": "relaxed structure and formation energy", "method": {"name": "r²SCAN", "program": "dft", "known_error": "On magnetic metals in our tests, it missed measured formation enthalpies by 0.08 eV per atom and volumes by 2% on average. Its competing phases and elements may have used any of our builds. Put on one zero, their energies agreed within 0.13 meV per atom in nine of ten, but about one magnetic run in fifty ended in another state."}, "notes": ["A learned potential took the relaxation's first steps, and DFT finished it. No distortion of lower symmetry was looked for, except any that an order of spins or orbitals brings, so the crystal may be unstable against one.", "The hull is built from a list of measured and predicted phases of these elements, in the same method. Most of those were relaxed by a learned potential and then loosely by DFT, which in a few left the potential's cell as it was.", "In our tests the cohesive energies of 22 transition metals missed by 0.4 eV per atom on average, and a compound carries its elements' errors in proportion.", "The states at the Fermi level are averaged over about 0.1 eV.", "A label such as Ni1 counts that element's sites, in the structure's order.", "The formation energy is relative to hcp Sc (ferromagnetic in r²SCAN, unlike the real metal; the moments lower that metal by about 40 meV per Sc atom), ferromagnetic fcc Ni and hcp Zn.", "Our list of phases has no other structure of this formula, so none was compared.", "r²SCAN can give a metal moments that are too large, or that the real one lacks, and can choose the wrong order."], "values": {"formation_energy_eV_per_atom": -0.19, "energy_above_hull_meV_per_atom": 44, "cohesive_energy_eV_per_atom": 4.26, "band_gap_eV": 0.0, "states_at_fermi_level_per_eV_per_atom": 0.68, "unenhanced_sommerfeld_coefficient_mJ_per_K2_per_mol_of_atoms": 1.59, "density_g_per_cm3": 8.49, "volume_Å3_per_atom": 11.48, "magnetic_order": "ferromagnetic", "kind_of_order_is_decided_in_this_method": true, "net_moment_μB_per_formula_unit": 3.54, "dimensions_of_bonding": 3, "is_polar": false, "nearest_neighbours_Å": {"Ni–Ni": 2.47, "Ni–Zn": 2.48, "Sc–Ni": 2.55}, "neighbours": {"Sc": "12 Ni (4 at 2.55 and 8 at 2.61 Å) [cuboctahedron]", "Ni1": "4 Sc at 2.55 Å and 8 Ni at 2.61 Å [cuboctahedron]", "Ni2": "4 Zn at 2.48 Å and 8 Ni (4 at 2.50 and 4 at 2.55 Å) [cuboctahedron]", "Ni3": "8 Ni (4 at 2.47 and 4 at 2.50 Å) and 4 Zn at 2.55 Å [cuboctahedron]", "Ni4": "8 Ni (2 at 2.47, 4 at 2.55 and 2 at 2.61 Å), 2 Zn at 2.49 Å and 2 Sc at 2.61 Å [cuboctahedron]", "Zn": "12 Ni (4 at 2.48, 4 at 2.49 and 4 at 2.55 Å) [cuboctahedron]"}, "shortest_distances_of_other_pairs_Å": {"Zn–Zn": 3.41, "Sc–Sc": 3.6, "Sc–Zn": 3.61}, "lowest_mixture_of_other_formulas": [{"formula": "ScNi4Zn", "space_group": "F-43m", "share_of_atoms": 0.5, "formation_energy_eV_per_atom": -0.384, "structure_is_by_analogy": true}, {"formula": "Ni", "share_of_atoms": 0.333}, {"formula": "NiZn", "space_group": "P4/mmm", "share_of_atoms": 0.167, "formation_energy_eV_per_atom": -0.254, "structure_is_from": "the Materials Project"}], "energy_above_that_mixture_meV_per_atom": 44}, "structure": {"cell": {"a": 3.6, "c": 10.631}, "sites": [["Sc", "1a", 0, 0, 0], ["Ni", "1c", 0.5, 0.5, 0], ["Ni", "2e", 0, 0.5, 0.5], ["Ni", "2h", 0.5, 0.5, 0.3368], ["Ni", "4i", 0, 0.5, 0.1779], ["Zn", "2g", 0, 0, 0.3396]], "relaxed_in": "r²SCAN", "before_relaxation": {"source": "a calculated one from the Alexandria database", "space_group": "P4/mmm", "cell": {"a": 3.632, "c": 10.828}, "sites": [["Sc", "1a", 0, 0, 0], ["Ni", "1c", 0.5, 0.5, 0], ["Ni", "2e", 0, 0.5, 0.5], ["Ni", "2h", 0.5, 0.5, 0.3367], ["Ni", "4i", 0, 0.5, 0.1769], ["Zn", "2g", 0, 0, 0.339]]}}, "run_times": {"relaxation_and_ground_state": ["The learned potential PET-OMat, first guess at the structure, which DFT may not use (12 atoms): 6 s on 4 vCPUs (AMD EPYC).", "r²SCAN single point, 12 runs (12 atoms): from 11 s (100 k-points, spin-polarised) to 1.7 min (256 k-points, spin-polarised, light settings) on 4 vCPUs, summing to 7.1 min.", "r²SCAN single point, 4 runs (spin-polarised): from 15 s (12 atoms, 600 k-points) to 71 s (24 atoms, 128 k-points, light settings) on 16 vCPUs, summing to 2.4 min.", "r²SCAN relaxation, 2 runs (12 atoms, spin-polarised, 5 steps): 22 s (300 k-points) and 83 s (288 k-points) on 16 vCPUs (Intel Xeon).", "r²SCAN single point, 6 runs (24 atoms, 128 k-points, spin-polarised, light settings): 86 s to 6.4 min each on 16 vCPUs (Intel Xeon), summing to 23 min.", "r²SCAN single point with band energies (12 atoms, 600 k-points, bands at 164 k-points, spin-polarised): 21 s on 16 vCPUs (AMD EPYC).", "Together these used 7.8 vCPU-hours."]}}